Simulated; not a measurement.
{"material": "amorphous SiO₂/largely crystalline HfO₂ with an oxide layer of Pm, at 3.6×10¹⁴ cations/cm²", "family": "thinner and thicker dipole layers between amorphous silica and largely crystalline hafnia", "design": {"dopant": "Pm", "codopant": null, "share": 50, "cations": 4}, "added_cations_1e14_per_cm2": {"Pm": 3.63}, "method": "Learned potentials made this structure. NEP89 quenched the two films, and PET-MAD relaxed them, and then, with every mass set to 25 u, melted the middle of the stack at 5000 K, held it at 3200 K for 4.5 ps, cooled it to 1400 K in 9 ps and then to 100 K, and relaxed it. r²SCAN in our DFT code at 500 eV (PAW, Γ point, dipole correction) then relaxed it for up to 12 steps, towards 0.12 eV/Å. Atoms tagged 0 stayed where the potentials put them, and those tagged 2 moved as one body. The undoped stacks' and crystalline oxides' values were calculated beforehand in our DFT code, with the same PAW files. A threshold shift is the vacuum step of a blank, which is the same stack with a layer of HfO₂, less this stack's. The learned potential is poor for open 4f shells, so it melted La in place of Pm, and only the DFT relaxation tells the two apart. There Pm is trivalent, with its 4f electrons held in the core, so their levels are left out of the gap. The blank's layer has as many cations as this one. What HSE06 adds to the blank is taken from a blank with eight. No cell was tested for whether bonds still join the silica to the hafnia.", "check_against_measurements": "At this dose the method failed its check. With La, Al and Y, mean shifts from the blank were 0.165 V off, where predicting no shift gives 0.166, though the three came out in the measured order. From the stack with no layer, which wasn't the check's zero, they were 0.05 V off. The measured values were interpolated or scaled from other doses, and the other elements and quantities are unchecked at this one. No measured shift was compared for Pm.", "limits": "There is no silicon channel, gate metal or fixed charge, and the layer was put at the interface by hand. The potentials have no explicit long-range electrostatics. PET-MAD's energies favour large dipoles more than r²SCAN's do, so it probably exaggerates differences between layers. The slab's free faces can set its gap. The melt's height is fixed by an assumed volume for each oxide, which the added thickness mostly repeats.", "note": "This is one small glass. Its step scatters from glass to glass by 0.6 to 1.2 V, depending on the layer, so only the mean of many is a prediction. A state's shares are as our DFT code divides it among the atoms, and another division would give other shares.", "caution": "Some of these results are doubtful; see the notes after them.", "zero_of_the_shifts": "The blank only adds HfO₂ to HfO₂, which should shift nothing, yet its vacuum step lies 0.21 ± 0.05 V from that of the stack with no layer, for an unknown cause. So the zero of these shifts is unsure by about that much, and those from the blank were mostly more negative than the measured ones.", "threshold_shift_of_all_cells_V": {"mean": -0.421, "standard_error": 0.082, "cells": 128, "mean_from_the_stack_with_no_layer": -0.207}, "r2SCAN": {"vacuum_step_hafnia_less_silica_eV": -0.504, "slab_gap_eV": 4.263, "highest_filled_state_shares": {"O": 0.96, "Si": 0.01, "Hf": 0.03, "Pm": 0.0}, "lowest_empty_state_shares": {"O": 0.4, "Si": 0.0, "Hf": 0.59, "Pm": 0.01}, "threshold_shift_V": -0.16, "largest_force_left_eV_per_angstrom": 0.05, "dopants": {"Pm": {"effective_coordination_number": 5.0, "oxygen_bond_angstrom": 2.364, "share_of_its_oxygens_on_Si": 0.48, "share_of_its_oxygens_on_Hf": 0.71}}, "Si_O_Si_bridges": 40, "oxygens_on_one_Si": 16, "O_O_bonds": 0}, "structure_from_the_learned_potentials": {"cell_angstrom": [10.5, 10.5, 28.0], "elements": "O O O O O O O O O Si O O Si Si O Si Si Si O O O O O O O Si O O O O O Si O O O O O O O O O O Si Si Si O Si O O O Si O O O Si Si O O Si Si Si O Si O Si Si O O Si O Si Si O Hf O O Hf Hf Hf O O Hf Hf O O O O Hf O O O O Hf Hf Hf Hf Hf O O O O Hf Hf O O O Hf O Hf O O O Hf Hf O O Hf O O Hf O Hf O O O Hf Hf O O O O O O Hf O O O O O O O O O O O O Pm O O Pm Pm O Pm O", "tags": "0110111011010100010100100010011100100001110011011111110100010000010011112111221212211112112211111122211222221222112122222212122111112212221211111111111111", "positions_angstrom": [[2.528, 2.356, 7.801], [3.882, 9.079, 9.269], [10.269, 2.552, 12.182], [9.384, 2.866, 5.528], [1.856, 1.751, 16.216], [1.675, 4.404, 11.582], [8.771, 5.345, 16.952], [5.701, 1.542, 8.186], [4.203, 2.274, 10.574], [2.438, 8.376, 9.694], [9.777, 0.232, 5.798], [2.692, 7.648, 11.112], [1.121, 2.605, 8.575], [0.416, 1.313, 11.288], [4.651, 5.591, 5.259], [5.046, 5.304, 8.413], [5.757, 1.38, 6.574], [10.062, 9.514, 9.737], [10.267, 6.33, 7.614], [4.861, 0.486, 12.542], [6.161, 8.542, 7.916], [0.676, 4.146, 8.419], [7.037, 2.317, 14.975], [8.3, 8.687, 6.247], [2.06, 7.514, 8.399], [2.782, 2.344, 6.183], [1.58, 3.0, 13.903], [6.246, 7.569, 5.473], [6.214, 5.723, 7.381], [9.329, 8.126, 10.112], [1.204, 9.434, 9.802], [9.003, 6.752, 10.901], [2.756, 3.814, 5.495], [6.211, 10.37, 6.099], [6.526, 1.863, 10.682], [10.495, 1.789, 7.734], [9.468, 9.701, 8.253], [2.093, 6.323, 6.089], [4.251, 1.66, 5.96], [5.938, 8.504, 10.744], [1.186, 2.016, 10.048], [5.218, 6.902, 12.824], [6.706, 8.83, 6.419], [8.045, 3.649, 6.115], [6.462, 7.548, 11.997], [1.753, 9.753, 14.566], [3.29, 5.213, 6.077], [7.402, 8.304, 13.08], [1.377, 0.53, 12.302], [4.846, 6.608, 9.368], [2.08, 8.539, 15.59], [5.525, 4.042, 9.295], [3.345, 4.982, 19.135], [9.626, 7.16, 12.368], [1.117, 7.121, 7.128], [5.281, 1.811, 11.802], [1.428, 1.684, 5.534], [7.371, 4.934, 5.287], [9.78, 4.975, 8.38], [0.742, 3.807, 12.735], [6.162, 5.963, 5.776], [6.855, 2.518, 6.138], [9.676, 9.382, 6.682], [8.59, 4.231, 7.555], [10.389, 1.69, 6.102], [5.281, 8.236, 9.274], [3.717, 4.89, 7.607], [0.492, 8.458, 6.436], [5.768, 3.12, 14.415], [9.404, 5.491, 9.914], [5.494, 2.414, 9.53], [8.913, 7.941, 13.637], [3.546, 9.036, 22.741], [1.853, 0.93, 18.074], [1.297, 4.582, 16.615], [0.423, 2.357, 18.507], [1.797, 2.636, 22.311], [1.798, 7.885, 22.309], [1.536, 4.044, 18.554], [7.049, 6.596, 22.678], [4.419, 2.56, 15.086], [3.546, 5.221, 21.211], [5.298, 7.884, 22.31], [3.487, 7.949, 15.018], [7.999, 2.438, 17.908], [5.77, 3.775, 17.706], [8.12, 8.104, 17.574], [0.051, 10.471, 21.21], [0.303, 10.357, 19.124], [5.202, 0.669, 17.366], [0.045, 3.786, 22.735], [5.296, 9.351, 20.922], [9.673, 8.563, 16.428], [4.984, 5.688, 18.149], [1.975, 8.36, 18.918], [10.23, 5.309, 15.455], [7.695, 3.619, 16.396], [8.939, 6.967, 14.958], [0.048, 6.597, 22.677], [3.549, 1.346, 22.684], [1.798, 4.1, 20.919], [5.153, 2.11, 18.567], [4.737, 6.242, 15.024], [8.8, 9.355, 20.918], [1.8, 1.374, 20.729], [8.801, 6.626, 20.723], [8.797, 2.634, 22.304], [0.048, 9.038, 22.735], [9.01, 0.926, 18.551], [7.045, 3.785, 22.731], [5.294, 1.372, 20.723], [7.049, 1.345, 22.674], [8.824, 6.486, 18.598], [2.788, 3.557, 15.425], [5.297, 6.623, 20.726], [6.17, 4.66, 14.896], [5.296, 2.635, 22.305], [8.797, 4.103, 20.916], [8.803, 1.375, 20.722], [0.047, 5.22, 21.209], [1.8, 6.622, 20.726], [7.048, 10.468, 21.209], [3.679, 7.516, 18.508], [3.548, 3.788, 22.737], [3.401, 5.051, 13.959], [7.046, 5.22, 21.209], [3.548, 10.47, 21.215], [0.021, 5.205, 19.141], [1.984, 9.323, 17.059], [3.177, 2.459, 18.473], [7.415, 6.477, 11.196], [5.63, 6.989, 16.706], [1.8, 9.349, 20.918], [8.799, 7.887, 22.306], [9.61, 0.058, 16.765], [3.547, 6.595, 22.681], [0.048, 1.346, 22.681], [5.295, 4.101, 20.915], [0.113, 7.712, 18.189], [7.048, 9.036, 22.734], [3.874, 5.122, 16.451], [3.244, 10.169, 19.117], [6.971, 5.738, 19.062], [9.472, 3.427, 15.466], [9.506, 9.28, 14.346], [7.249, 0.029, 19.109], [3.647, 5.295, 11.707], [0.881, 7.427, 15.651], [10.475, 4.97, 13.526], [5.593, 9.081, 18.059], [3.131, 9.553, 12.744], [5.493, 3.113, 12.778], [0.156, 1.12, 14.665], [9.761, 0.291, 10.701]]}, "structure_after_r2SCAN": {"cell_angstrom": [10.5, 10.5, 28.0], "elements": "O O O O O O O O O Si O O Si Si O Si Si Si O O O O O O O Si O O O O O Si O O O O O O O O O O Si Si Si O Si O O O Si O O O Si Si O O Si Si Si O Si O Si Si O O Si O Si Si O Hf O O Hf Hf Hf O O Hf Hf O O O O Hf O O O O Hf Hf Hf Hf Hf O O O O Hf Hf O O O Hf O Hf O O O Hf Hf O O Hf O O Hf O Hf O O O Hf Hf O O O O O O Hf O O O O O O O O O O O O Pm O O Pm Pm O Pm O", "tags": "0110111011010100010100100010011100100001110011011111110100010000010011112111221212211112112211111122211222221222112122222212122111112212221211111111111111", "positions_angstrom": [[2.528, 2.356, 7.801], [3.872, 9.081, 9.257], [10.2, 2.495, 12.09], [9.384, 2.866, 5.528], [1.848, 1.618, 16.023], [1.599, 4.386, 11.47], [8.714, 5.191, 16.734], [5.701, 1.542, 8.186], [4.131, 2.251, 10.473], [2.435, 8.379, 9.684], [9.777, 0.232, 5.798], [2.691, 7.645, 11.103], [1.121, 2.605, 8.575], [0.376, 1.258, 11.243], [4.651, 5.591, 5.259], [5.046, 5.304, 8.413], [5.757, 1.38, 6.574], [10.042, 9.475, 9.731], [10.267, 6.33, 7.614], [4.697, 0.428, 12.443], [6.161, 8.542, 7.916], [0.676, 4.146, 8.419], [7.005, 2.23, 14.768], [8.3, 8.687, 6.247], [2.06, 7.514, 8.399], [2.782, 2.344, 6.183], [1.52, 2.971, 13.772], [6.246, 7.569, 5.473], [6.214, 5.723, 7.381], [9.317, 8.073, 10.04], [1.186, 9.408, 9.813], [8.997, 6.715, 10.856], [2.756, 3.814, 5.495], [6.211, 10.37, 6.099], [6.449, 1.8, 10.672], [10.495, 1.789, 7.734], [9.468, 9.701, 8.253], [2.093, 6.323, 6.089], [4.251, 1.66, 5.96], [5.959, 8.502, 10.709], [1.178, 1.948, 10.017], [5.208, 6.807, 12.7], [6.706, 8.83, 6.419], [8.045, 3.649, 6.115], [6.454, 7.495, 11.926], [1.687, 9.659, 14.448], [3.29, 5.213, 6.077], [7.381, 8.234, 13.026], [1.319, 0.478, 12.273], [4.822, 6.611, 9.356], [2.066, 8.409, 15.395], [5.525, 4.041, 9.288], [3.351, 4.804, 18.915], [9.64, 7.143, 12.295], [1.117, 7.121, 7.128], [5.152, 1.752, 11.73], [1.428, 1.684, 5.534], [7.371, 4.934, 5.287], [9.78, 4.975, 8.38], [0.668, 3.76, 12.608], [6.162, 5.963, 5.776], [6.855, 2.518, 6.138], [9.676, 9.382, 6.682], [8.59, 4.231, 7.555], [10.389, 1.69, 6.102], [5.272, 8.238, 9.264], [3.717, 4.89, 7.607], [0.492, 8.458, 6.436], [5.733, 3.068, 14.272], [9.413, 5.444, 9.907], [5.469, 2.412, 9.517], [8.908, 7.908, 13.555], [3.543, 8.822, 22.514], [1.846, 0.757, 17.868], [1.294, 4.451, 16.449], [0.412, 2.169, 18.317], [1.794, 2.422, 22.084], [1.795, 7.671, 22.082], [1.534, 3.856, 18.373], [7.046, 6.381, 22.45], [4.414, 2.504, 14.996], [3.543, 5.007, 20.983], [5.294, 7.67, 22.082], [3.478, 7.898, 14.762], [7.927, 2.233, 17.739], [5.753, 3.626, 17.49], [8.17, 7.99, 17.42], [0.048, 10.257, 20.983], [0.298, 10.139, 18.904], [5.188, 0.496, 17.158], [0.042, 3.572, 22.507], [5.293, 9.137, 20.694], [9.724, 8.46, 16.285], [4.984, 5.557, 17.964], [1.969, 8.163, 18.727], [10.204, 5.162, 15.316], [7.689, 3.442, 16.235], [8.956, 6.922, 14.86], [0.045, 6.383, 22.45], [3.546, 1.132, 22.456], [1.795, 3.886, 20.692], [5.16, 1.943, 18.343], [4.756, 6.187, 14.873], [8.796, 9.141, 20.69], [1.796, 1.159, 20.502], [8.798, 6.412, 20.496], [8.794, 2.42, 22.077], [0.045, 8.824, 22.508], [8.993, 0.742, 18.344], [7.041, 3.57, 22.503], [5.291, 1.158, 20.496], [7.045, 1.131, 22.447], [8.814, 6.324, 18.389], [2.774, 3.489, 15.258], [5.294, 6.409, 20.498], [6.162, 4.599, 14.738], [5.292, 2.42, 22.077], [8.794, 3.889, 20.689], [8.8, 1.161, 20.494], [0.044, 5.006, 20.982], [1.797, 6.408, 20.499], [7.044, 10.254, 20.981], [3.706, 7.375, 18.357], [3.544, 3.573, 22.51], [3.367, 5.002, 13.815], [7.043, 5.006, 20.982], [3.544, 10.255, 20.988], [-0.0, 4.999, 18.92], [1.965, 9.144, 16.879], [3.174, 2.283, 18.267], [7.411, 6.441, 11.12], [5.608, 6.945, 16.552], [1.797, 9.135, 20.69], [8.796, 7.673, 22.078], [9.664, -0.019, 16.554], [3.544, 6.381, 22.454], [0.045, 1.131, 22.454], [5.292, 3.887, 20.688], [0.138, 7.487, 17.982], [7.045, 8.822, 22.507], [3.873, 5.058, 16.27], [3.255, 9.988, 18.895], [6.977, 5.555, 18.846], [9.493, 3.234, 15.336], [9.505, 9.252, 14.217], [7.233, -0.2, 18.888], [3.521, 5.355, 11.653], [0.908, 7.268, 15.45], [10.329, 4.889, 13.374], [5.527, 8.953, 17.913], [3.025, 9.504, 12.683], [5.364, 3.075, 12.666], [0.17, 1.044, 14.546], [9.711, 0.247, 10.676]]}, "notes_on_the_results": {"known_limit": "Where our DFT code holds a lanthanide's 4f shell in the core, it uses pslibrary's PAW files with an added f projector. That projector was set by agreement with VASP, so a repeat in VASP isn't wholly independent. "}, "run_times": ["melt and quench of 2 cells with the learned potential PET-MAD, 64 runs (154 atoms): 2,827 to 5,290 s each on 4 vCPUs (AMD EPYC).", "r²SCAN relaxation in our DFT code, 128 runs (154 atoms): 116 to 854 s each on 16 vCPUs (AMD EPYC, Intel Xeon).", "HSE06 single point in our DFT code, 4 runs (154 atoms): 492 to 603 s each on 16 vCPUs (AMD EPYC)."]}